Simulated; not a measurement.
{"formula": "AgCu4(PO4)3", "space_group": "C2/c", "property": "relaxed structure and formation energy", "method": {"name": "r²SCAN", "program": "dft", "known_error": "On oxides and halides in our tests, it missed measured formation enthalpies by 0.07 eV per atom and volumes by 1% on average. Its competing phases and elements may have used any of our builds. Put on one zero, their energies agreed within 0.13 meV per atom in nine of ten, but about one magnetic run in fifty ended in another state."}, "notes": ["A learned potential took the relaxation's first steps, and DFT finished it. No distortion of lower symmetry was looked for, except any that an order of spins or orbitals brings, so the crystal may be unstable against one.", "The hull is built from a list of measured and predicted phases of these elements, in the same method. Most of those were relaxed by a learned potential and then loosely by DFT, which in a few left the potential's cell as it was.", "In our tests the cohesive energies of 22 transition metals missed by 0.4 eV per atom on average, and a compound carries its elements' errors in proportion.", "A label such as Cu1 counts that element's sites, in the structure's order.", "The formation energy is relative to fcc Ag, fcc Cu, black P (measured enthalpies usually start from red P or else from white P, which lies higher) and O₂ molecules.", "Our list of phases has no other structure of this formula, so none was compared.", "r²SCAN binds monovalent Cu in oxides too weakly against divalent Cu and the metal, by about 0.1 eV for each Cu atom in our test against measurement. So it makes Cu₂O unstable against CuO and Cu, though the real one is stable.", "Its gap is called direct or indirect in the zone of the magnetic cell, which is twice as large as the crystal's primitive cell and folds its bands.", "r²SCAN can choose the wrong magnetic order, or give one to a crystal that really has none."], "caution": "Some of these results are doubtful; see the notes after them.", "values": {"formation_energy_eV_per_atom": -1.599, "energy_above_hull_meV_per_atom": 10, "cohesive_energy_eV_per_atom": 4.73, "band_gap_eV": 1.08, "gap_is_direct": true, "least_direct_gap_eV": 1.08, "density_g_per_cm3": 4.74, "volume_Å3_per_atom": 11.33, "magnetic_order": "antiferromagnetic", "kind_of_order_is_decided_in_this_method": true, "net_moment_μB_per_formula_unit": 0.0, "dimensions_of_bonding": 3, "is_polar": false, "nearest_neighbours_Å": {"P–O": 1.52, "Cu–O": 1.92, "Ag–O": 2.47}, "neighbours": {"Ag": "8 O at 2.47 to 2.85 Å [2 more O at 3.31 Å]", "Cu1": "4 O at 1.92 Å [CuO₄, with angles of 74, 85, 102 and 165°]", "Cu2": "6 O (2 at 1.97, 2 at 2.01 and 2 at 2.57 Å)", "Cu3": "6 O (4 at 1.92 to 1.97, 1 at 2.31 and 1 at 2.64 Å)", "P1 and P2": "4 O at 1.52 to 1.58 Å", "O1 and O4": "1 P at 1.52 to 1.55 Å, 2 Cu (1 at 1.97 and 1 at 2.31 to 2.57 Å) and 1 Ag at 2.63 to 2.65 Å", "O2 and O3": "1 P at 1.58 Å and 2 Cu at 1.92 to 2.01 Å", "O5": "1 P at 1.53 Å, 1 Cu at 1.95 Å (P–O–Cu 147°) and 2 Ag at 2.47 and 2.85 Å", "O6": "1 P at 1.52 Å and 2 Cu at 1.93 and 2.64 Å"}, "shortest_distances_of_other_pairs_Å": {"Cu–Cu": 2.94, "Ag–P": 3.14, "Ag–Cu": 3.31, "Ag–Ag": 3.62}, "lowest_mixture_of_other_formulas": [{"formula": "Cu3(PO4)2", "space_group": "P-1", "share_of_atoms": 0.867, "formation_energy_eV_per_atom": -1.667, "structure_is_from": "the Materials Project"}, {"formula": "Ag3PO4", "space_group": "C2/c", "share_of_atoms": 0.133, "formation_energy_eV_per_atom": -1.234, "structure_is_by_analogy": true}], "energy_above_that_mixture_meV_per_atom": 10}, "structure": {"cell": {"a": 12.06, "b": 12.065, "c": 7.193, "beta": 120.03}, "sites": [["Ag", "4e", 0, 0.0166, 0.25], ["Cu", "4e", 0, 0.4941, 0.25], ["Cu", "4e", 0, 0.7377, 0.25], ["Cu", "8f", 0.2253, 0.1623, 0.6512], ["P", "4e", 0, 0.2778, 0.25], ["P", "8f", 0.2326, 0.1138, 0.1152], ["O", "8f", 0.047, 0.2076, 0.4512], ["O", "8f", 0.098, 0.3672, 0.2572], ["O", "8f", 0.1242, 0.389, 0.8371], ["O", "8f", 0.148, 0.1615, 0.8867], ["O", "8f", 0.1859, 0.0039, 0.6181], ["O", "8f", 0.2278, 0.1836, 0.2877]], "relaxed_in": "r²SCAN", "before_relaxation": {"source": "a guess, made by putting other elements into another crystal's structure, and relaxing or resizing it with learned potentials", "space_group": "C2/c", "cell": {"a": 12.016, "b": 12.023, "c": 7.269, "beta": 119.86}, "sites": [["Ag", "4e", 0, 0.0166, 0.25], ["Cu", "4e", 0, 0.4926, 0.25], ["Cu", "4e", 0, 0.7392, 0.25], ["Cu", "8f", 0.2261, 0.165, 0.654], ["P", "4e", 0, 0.2768, 0.25], ["P", "8f", 0.2321, 0.1124, 0.1127], ["O", "8f", 0.0468, 0.2077, 0.4496], ["O", "8f", 0.0997, 0.368, 0.2624], ["O", "8f", 0.1247, 0.3902, 0.8396], ["O", "8f", 0.1488, 0.1605, 0.8869], ["O", "8f", 0.1838, 0.0056, 0.6164], ["O", "8f", 0.2255, 0.1821, 0.2831]]}}, "notes_on_the_results": {"notes": ["Through its 8 O, Ag shares edges with 2 Ag, 5 Cu and 3 P, and corners with 2 Cu and 2 P. Through its 4 O, Cu1 shares edges with 1 Cu and 1 P, and corners with 2 Cu (Cu–O–Cu 136°) and 2 P. Through its 6 O, Cu2 shares edges with 1 Ag and 3 Cu, and corners with 2 Ag and 6 P. Through its 6 O, Cu3 shares edges with 2 Ag and 2 Cu, and corners with 1 Cu (Cu–O–Cu 136°) and 6 P. Through its 4 O, P1 shares edges with 1 Ag and 1 Cu, and corners with 6 Cu. Through its 4 O, P2 shares an edge with 1 Ag, and corners with 1 Ag and 7 Cu.", "The Ag₃PO₄ in the mixture lies 12 meV per atom below a measured form, which is in space group P-43n (COD 1007043).", "The relaxed crystal is itself among the listed phases, one built by analogy with a form of AgCu₄As₃O₁₂.", "Without a U, the gap in r²SCAN of a compound with moments on an open d shell can be several times too narrow."]}, "run_times": {"relaxation_and_ground_state": ["The learned potential PET-MAD, first guess at the structure, which DFT may not use (40 atoms): 23 s on 4 vCPUs (AMD EPYC).", "r²SCAN single point, 67 runs: from 11 s (40 atoms, 45 k-points, light settings) to 76 s (80 atoms, 24 k-points, spin-polarised, light settings) on 16 vCPUs (AMD EPYC), summing to 37 min.", "r²SCAN relaxation, 3 runs (spin-polarised): from 28 s (40 atoms, 24 k-points, 6 steps) to 44 s (80 atoms, 12 k-points, 6 steps) on 16 vCPUs (AMD EPYC), summing to 1.9 min.", "r²SCAN single point with band energies, 2 runs (80 atoms, 48 k-points, spin-polarised): 89 s (bands at 17 k-points) and 2.7 min (bands at 54 k-points) on 16 vCPUs (AMD EPYC).", "Together these used 11 vCPU-hours."]}}